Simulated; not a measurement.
{"formula": "Na3Sb", "space_group": "Fm-3m", "property": "phonon spectrum", "method": {"name": "harmonic phonons by finite displacements in r²SCAN+rVV10", "program": "The DFT code for the forces and phonopy 4.13 for the interpolation, with our own scripts for the force constants and sums", "known_error": "In our tests of r²SCAN on insulators without moments, the highest optical frequency at Γ, without any longitudinal shift, was typically 1.3% from the measured one (91 crystals) and the entropy at 298 K 1.2% (62), with nine in ten within about 6 and 4%, but one soft polar mode was 30% too low."}, "notes": ["The force constants are from frozen waves at 8 distinct wavevectors, on a superlattice that is at least 21 Å across.", "The LO–TO splitting is from Born charges and ε∞ found by perturbation theory with r²SCAN.", "The optical frequencies at Γ are without the shift of the longitudinal modes.", "The sums over the modes are given whether or not the crystal survives to each temperature, and leave out anharmonicity and thermal expansion.", "An instability between the calculated wavevectors could be missed, as could a weak one to a uniform strain.", "The Debye temperature is that of a Debye spectrum with the same mean frequency, and can lie far from the usual one, which rests on the sound waves.", "The dispersion's lines are in the reciprocal axes of the conventional cell, and run from Γ up to the wave that doubles the primitive cell. A point with * is interpolated, which is least sure for the lowest branches, and can make a real mode imaginary. At ζ = 0 the longitudinal modes have their shift for that direction.", "The values leave out spin–orbit coupling.", "The remaining notes are on the crystal's structure and ground state.", "Without spin–orbit coupling, a narrow gap in r²SCAN+rVV10 of a compound of Sb, Te, Hg or Tl can be too wide as well as too narrow.", "With spin–orbit coupling a gap in r²SCAN+rVV10 is usually too narrow, so it needn't be nearer the real one than the gap without."], "caution": "Some of these results are doubtful; see the notes after them.", "structure": {"cell": {"a": 7.427}, "sites": [["Na", "4a", 0, 0, 0], ["Na", "8c", 0.25, 0.25, 0.25], ["Sb", "4b", 0.5, 0.5, 0.5]], "relaxed_in": "r²SCAN+rVV10", "starting_structure": "a calculated one from the Materials Cloud three-dimensional crystals database, as copied in the data set Massive Atomic Diversity"}, "values": {"has_imaginary_modes": null, "highest_frequency_cm-1": 212, "optical_frequencies_at_gamma_cm-1": [89, 89, 89, 171, 171, 171, 172, 172, 172], "highest_longitudinal_frequency_at_gamma_cm-1": 180, "frequencies_at_zone_boundary_cm-1": {"X": [17, 17, 82, 97, 97, 117, 137, 140, 140, 194, 194, 198], "L": [57, 57, 67, 67, 84, 98, 156, 164, 164, 184, 184, 209]}, "dispersion_cm-1": {"(ζ, 0, 0)": {"ζ = 0": [0, 0, 0, 89, 89, 136, 171, 171, 172, 172, 172, 180], "ζ = 1/4*": [34, 34, 35, 81, 81, 134, 166, 166, 167, 179, 179, 182], "ζ = 1/2": [58, 58, 61, 67, 67, 127, 155, 157, 157, 186, 186, 188], "ζ = 3/4*": [36, 36, 77, 86, 86, 119, 143, 146, 146, 192, 192, 195], "ζ = 1": [17, 17, 82, 97, 97, 117, 137, 140, 140, 194, 194, 198]}, "(ζ, ζ, 0)": {"ζ = 0": [0, 0, 0, 89, 89, 136, 171, 171, 172, 172, 172, 180], "ζ = 1/4*": [17, 47, 62, 74, 89, 113, 162, 166, 172, 177, 180, 190], "ζ = 1/2": [22, 52, 82, 86, 93, 94, 149, 155, 163, 175, 186, 206], "ζ = 3/4*": [18, 58, 64, 93, 96, 109, 139, 145, 157, 175, 193, 208], "ζ = 1": [17, 17, 82, 97, 97, 117, 137, 140, 140, 194, 194, 198]}, "(ζ, ζ, ζ)": {"ζ = 0": [0, 0, 0, 89, 89, 136, 171, 171, 172, 172, 172, 180], "ζ = 1/8*": [19, 19, 43, 87, 87, 122, 169, 169, 174, 175, 175, 183], "ζ = 1/4": [35, 35, 77, 82, 82, 101, 164, 166, 166, 179, 179, 199], "ζ = 3/8*": [48, 48, 75, 75, 82, 100, 156, 164, 164, 182, 182, 207], "ζ = 1/2": [57, 57, 67, 67, 84, 98, 156, 164, 164, 184, 184, 209]}}, "density_of_states": {"bin_width_cm-1": 20, "percent_of_modes": [0, 6, 11, 10, 15, 6, 2, 15, 13, 14, 7]}, "mean_frequency_cm-1": 122, "mean_frequency_by_element_cm-1": {"Na": 137, "Sb": 79}, "debye_temperature_of_the_mean_frequency_K": 234, "widest_gap_cm-1": 0, "zero_point_energy_meV_per_atom": 22.7, "vibrational_free_energy_meV_per_atom": {"50 K": 21, "100 K": 15, "200 K": -12, "298 K": -50, "600 K": -211, "1000 K": -484}, "vibrational_entropy_J_per_K_mol_atoms": {"50 K": 7.1, "100 K": 17.6, "200 K": 32.4, "298 K": 41.9, "600 K": 59.0, "1000 K": 71.7}, "isochoric_heat_capacity_J_per_K_mol_atoms": {"50 K": 11.0, "100 K": 19.0, "200 K": 23.1, "298 K": 24.1, "600 K": 24.7, "1000 K": 24.9}, "isochoric_specific_heat_at_298_K_J_per_g_K": 0.505, "mean_on_site_force_constant_N_per_m": {"Na": 29, "Sb": 53}, "rms_displacement_along_one_axis_at_298_K_Å": null, "rms_displacement_along_one_axis_at_0_K_Å": null}, "measured": ["Measured on Na3Sb (P63/mmc): standard entropy 176.2 J/(mol K) (298 K).", "Measured on Na3Sb (P63/mmc): standard entropy 176.2 J/(mol K), or 44.05 J/(K·mol of atoms) (298 K)."], "ground_state": {"method": "r²SCAN+rVV10", "program": "dft", "energy_above_hull_meV_per_atom": 15, "magnetic_order": "none"}, "notes_on_the_results": {"notes": ["The zone's boundary is listed only where a wave doubles the cell. The softest mode there has 66% of its kinetic energy on Na and 34% on Sb, and moves the atoms mostly across the wavevector. Na moves furthest.", "The spectrum has no gap wider than 6 cm⁻¹.", "A mode at Γ or on the zone's boundary is too soft, beside the calculation's noise, to be sure of its frequency or that it's real, so the displacements are unsettled and may be far off, and the sums at 50 to 200 K are less sure than the rest.", "The remaining notes are on the crystal's structure and ground state.", "The crystal lies 15 meV per atom above another structure of this formula, a measured one (COD 1010292) in space group P6_3/mmc."]}, "run_times": {"this_property": ["r²SCAN+rVV10 single point, 3 runs (4 atoms, 8×8×8 k-mesh): 6 to 21 s each on 4 vCPUs (AMD EPYC), summing to 47 s.", "r²SCAN+rVV10 single point, 15 runs: from 10 s (8 atoms, 256 k-points) to 22 s (16 atoms, 128 k-points) on 16 vCPUs (AMD EPYC), summing to 4.4 min.", "r²SCAN DFPT permittivity and Born charges with their ground state (4 atoms, 6×6×6 k-mesh, 9×9×9 k-mesh for the density and further k-points of its own for the field's response): 26 s on 4 vCPUs (AMD EPYC).", "phonopy, phonon spectrum and thermal properties from given force constants (4 atoms): 2 s on 4 vCPUs (AMD EPYC).", "phonopy, phonon density of states from given force constants (4 atoms): 3 s on 4 vCPUs (AMD EPYC).", "phonopy, phonon dispersion from given force constants (4 atoms): 2 s on 4 vCPUs (AMD EPYC).", "Together these used 75 vCPU-minutes."]}}